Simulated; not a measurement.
{"formula": "Lu2Ge2O7", "space_group": "P-1", "property": "point defect", "of": {"defect": "Sb on Ge's site", "site": ["Ge", "2i", 0.2302, 0.9387, 0.3514]}, "method": {"name": "HSE06 supercell at one k-point, with the atoms held where r²SCAN left them after a search in PBEsol, and corrected for its size", "program": "VASP 6.6.1, with our DFT code for the band gap and the permittivities, and pydefect 0.10.1 for the correction"}, "notes": ["Only the nearest neighbours are listed, so longer bonds may be left out.", "The remaining notes are on the crystal's structure and ground state.", "The gap in r²SCAN is typically 20 to 30% too narrow, by our tests."], "caution": "Some of these results are doubtful; see the notes after them.", "structure": {"cell": {"a": 6.583, "b": 6.795, "c": 6.824, "alpha": 83.87, "beta": 63.16, "gamma": 82.19}, "sites": [["Lu", "2i", 0.2313, 0.4462, 0.2434], ["Lu", "2i", 0.2447, 0.8444, 0.8366], ["Ge", "2i", 0.2302, 0.9387, 0.3514], ["Ge", "2i", 0.298, 0.3336, 0.7299], ["O", "2i", 0.0385, 0.9008, 0.6403], ["O", "2i", 0.1369, 0.1613, 0.9271], ["O", "2i", 0.1435, 0.4632, 0.5959], ["O", "2i", 0.2555, 0.7657, 0.1692], ["O", "2i", 0.3516, 0.5114, 0.87], ["O", "2i", 0.3921, 0.1442, 0.2453], ["O", "2i", 0.4481, 0.7937, 0.4518]], "relaxed_in": "r²SCAN", "starting_structure": "a calculated one from the Open Quantum Materials Database"}, "values": {"host_band_gap_eV": 5.3, "stable_charges": [1, -1], "transition_levels": [{"charges": "+1/-1", "above_valence_band_eV": 3.88, "below_conduction_band_eV": 1.42}]}, "ground_state": {"method": "r²SCAN", "program": "our DFT code", "energy_above_hull_meV_per_atom": 46, "magnetic_order": "none"}, "notes_on_the_results": {"notes": ["Charges from +1 to −1 were calculated, in a supercell of 88 atoms whose images lie 9.9 Å apart. There, at one mean-value k-point, away from Γ, VASP relaxed 13 defect structures with PBEsol, and then, with r²SCAN, the best at each charge that the defect held. A relaxation stops, often at its first step in the second functional, once it is predicted to gain under 4 meV more in the first or 8 meV in the second, and that gain is counted. One that runs out of steps may have up to 50 meV left. The size correction (after Kumagai and Oba) uses a static permittivity of 11.0 to 14.9 by axis. Of two sites it is on the one that is lowest at a charge of +1, by 0.92 eV in PBEsol. Its other charges were started only there, and on another site its levels may differ.", "VASP then ran HSE06 on three of the defect's structures and on the perfect cell, with the atoms held. Those are the states that were stable in r²SCAN or might become so, and the hybrid hasn't tested any other charge. The valence-band top is the perfect cell's highest level, moved by r²SCAN's step from its k-point to the true top, and the gap of 5.3 eV is HSE06's by our DFT code.", "As the Fermi level rises through the gap, the defect's charge goes from +1 to −1. (+1/−1) lies 3.88 eV above the valence-band top and 1.42 eV below the conduction-band bottom. It takes more than one electron at once (negative U), and there the charge 0 lies 0.52 eV higher.", "Counting from the valence-band top, the study from r²SCAN's energies, in the same gap, has (+1/−1) at 3.72 eV.", "At a charge of +1, it has 5 O at 1.87 to 1.99 Å, where Ge had 5 O at 1.74 to 1.96 Å. At a charge of −1, it has 4 O at 1.97 to 2.24 Å, where Ge had 5 O at 1.74 to 1.96 Å (of which 1 O is now 2.67 Å away), and lies 0.3 Å off the site, and one O atom has moved 1.5 Å away from the defect's site.", "At a charge of −1, HSE06 leaves a force of 0.7 eV/Å, net of any in the perfect cell, on an atom, so that state might gain up to some tenths of an eV by relaxing.", "HSE06 often makes so wide a gap too narrow, by a few tenths of an eV or, in the widest, by over 2 eV, so levels may lie further from one edge or both than is given, and one just inside the true gap may be missed.", "The remaining notes are on the crystal's structure and ground state.", "The crystal's relaxation began in space group P1 with 22 atoms in the primitive cell, and ended within 0.03 Å of the higher symmetry of space group P-1.", "The crystal lies 46 meV per atom above another structure of this formula, one built by analogy with a form of Ho₂Ge₂O₇, in space group Fd-3m.", "Another structure of this formula, a measured one (COD 1563634) in space group P4_12_12, lies 28 meV per atom below the crystal."], "on_the_method": {"known_error": "Twenty donors' levels were 0.13 eV from measured ones on average, but the eight deeper than 0.1 eV were 0.3 off and the worst 1.2."}}, "run_times": {"this_property": ["Our DFT code, r²SCAN single point (22 atoms, 36 k-points): 20 s on 4 vCPUs (AMD EPYC).", "Our DFT code, r²SCAN single point (22 atoms, 180 k-points): 25 s on 16 vCPUs (AMD EPYC).", "Our DFT code, HSE06 single point with band energies (22 atoms, 3×3×3 k-mesh, bands at 1 k-point): 1.9 min on 16 vCPUs (AMD EPYC).", "Our DFT code, r²SCAN single point with band energies (22 atoms, 80 k-points, bands at 4 k-points): 16 s on 16 vCPUs (AMD EPYC).", "Our DFT code, r²SCAN DFPT Γ-point phonons, permittivity and Born charges with their ground state (22 atoms, 36 k-points, further k-points of its own for the field's response): 54 s on 16 vCPUs (AMD EPYC).", "pydefect, finite-size charge corrections, 14 runs: 2 to 4 s each on 4 vCPUs, summing to 33 s.", "Its runs, timed or not, include those on the perfect crystal, and the semilocal search for the defect's structures."]}}